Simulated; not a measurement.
{"formula": "Cs2S3", "space_group": "Cmc2_1", "property": "refractive index and optical absorption", "method": {"name": "r²SCAN+rVV10 by independent particles, moved to HSE06's gap, without excitons, local fields, phonons or spin–orbit coupling", "program": "dft", "known_error": "In our tests on 54 crystals with direct gaps over 1.2 eV, it missed the refractive index measured below the gap by 3% on average, while Abbe numbers were about a quarter too high, and absorption near the edge was often only half the measured."}, "notes": ["Local fields, which are strong in a molecule or a molecular ion, would lower the index most along its bonds, and can halve the birefringence.", "The onsets share the error of HSE06's gap. In our tests on 150 semiconductors to which it gave 1 to 4 eV, HSE06 missed the measured gap by 0.3 eV on average, and was up to about 1 eV too narrow in ionic ones.", "Coordinates of k are in the reciprocal axes of the conventional cell.", "The remaining notes are on the crystal's structure and ground state.", "The gap in r²SCAN+rVV10 is typically 20 to 30% too narrow, by our tests."], "structure": {"cell": {"a": 7.619, "b": 11.006, "c": 7.957}, "sites": [["Cs", "4a", 0, 0.0704, 0], ["Cs", "4a", 0, 0.3983, 0.7738], ["S", "4a", 0, 0.2938, 0.3053], ["S", "8b", 0.2204, 0.3346, 0.1599]], "relaxed_in": "r²SCAN+rVV10", "starting_structure": "a measured one from the Crystallography Open Database"}, "values": {"refractive_index_at_long_wavelengths": 1.98, "electronic_permittivity": 3.9, "refractive_index_at_589_nm": 2.07, "refractive_index_at_589_nm_by_polarisation": {"along a": 2.24, "along b": 1.93, "along c": 2.02}, "birefringence_at_long_wavelengths": 0.263, "birefringence_at_589_nm": 0.314, "abbe_number": null, "onset_of_direct_absorption_at_1_per_μm_eV": 2.63, "onset_above_band_gap_eV": 0.2, "onset_of_direct_absorption_at_10_per_μm_eV": 3.88, "direct_absorption_at_589_nm_per_μm": 0, "efficiency_of_an_ideal_solar_cell_0.5_μm_thick_by_direct_absorption_percent": 9.8}, "ground_state": {"method": "r²SCAN+rVV10", "program": "dft", "energy_above_hull_meV_per_atom": 0, "magnetic_order": "none"}, "notes_on_the_results": {"notes": ["Every transition is moved up by 0.81 eV, which makes the least direct gap 2.48 eV, as in HSE06. The band gap in HSE06 is 2.42 eV, and without phonons nothing is absorbed between the two.", "The transition across r²SCAN+rVV10's least direct gap, at the zone-boundary point k = (0, 1, 0), is weak: its Kane energy 2|p|²/m is 0.12 eV, as a mean over polarisations (0.00 along a, 0.00 along b and 0.35 along c). The first transition at that point whose mean Kane energy is 1 eV or more lies 2.47 eV higher.", "Some polarisation reaches 1 per μm at 2.50 eV, and at 2.82 eV all of them do, a spread of 0.32 eV. By axis, it is first reached at 2.82 eV along a, 2.69 eV along b and 2.50 eV along c.", "Up to 9 eV, the mean ε₂, smoothed, has peaks of 3.1 at 5.5 eV, 5.4 at 7.7 eV and 5.3 at 8.6 eV.", "The mean index rises by 0.1100 from 656 to 486 nm, for an Abbe number of 9.7, which doesn't count, since the crystal absorbs at or near those wavelengths.", "Sunlight (AM1.5G) offers 7.2 mA/cm² above the band gap of 2.42 eV, of which a film 500 nm thick on a mirror, with no reflection at its front, absorbs 5.0 by direct transitions. With only the radiative loss of a perfect absorber with that gap, a film's efficiency would be 9.8%."]}, "run_times": {"this_property": ["HSE06 single point with band energies (10 atoms, 36 k-points, bands at 5 k-points): 29 s on 16 vCPUs (AMD EPYC).", "r²SCAN+rVV10 single point with independent-particle optics, 2 runs (10 atoms, 48 k-points): 26 s (1 k-point for the optics, 21 empty bands) and 2.9 min (58 empty bands) on 4 vCPUs (AMD EPYC).", "Together these used 21 vCPU-minutes."]}}